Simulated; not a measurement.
{"material": "amorphous SiO₂/largely crystalline HfO₂ with an oxide layer of 75% In and 25% V", "family": "dipole layers between amorphous silica and largely crystalline hafnia", "design": {"dopant": "In", "codopant": "V", "share": 25}, "added_cations_1e14_per_cm2": {"In": 5.44, "V": 1.81}, "method": "Learned potentials made this structure. NEP89 quenched the two films, and PET-MAD relaxed them, and then, with every mass set to 25 u, melted the middle of the stack at 5000 K, held it at 3200 K for 4.5 ps, cooled it to 1400 K in 9 ps and then to 100 K, and relaxed it. r²SCAN at 500 eV (PAW, Γ point, dipole correction) then relaxed it for up to 12 steps, towards 0.12 eV/Å. Atoms tagged 0 stayed where the potentials put them, and those tagged 2 moved as one body. The undoped stacks' and crystalline oxides' values were calculated beforehand in the DFT code, with the same PAW files. A threshold shift is the vacuum step of a blank, which is the same stack with a layer of HfO₂, less this stack's.", "check_against_measurements": "This method missed its check: for six elements, differences between mean shifts were 0.32 V off, where 0.25 was allowed and predicting no change gives 0.44. That supports a large change's direction, and not its size. The other quantities are unchecked. No measured shift was compared for In. No measured shift was compared for V.", "limits": "There is no silicon channel, gate metal or fixed charge, and the layer was put at the interface by hand. The potentials have no explicit long-range electrostatics. PET-MAD's energies favour large dipoles more than r²SCAN's do, so it probably exaggerates differences between layers. The slab's free faces can set its gap. The melt's height is fixed by an assumed volume for each oxide, which the added thickness mostly repeats.", "note": "This is one small glass. Its step scatters from glass to glass by 0.6 to 1.2 V, depending on the layer, so only the mean of many is a prediction. A state's shares are as the DFT code divides it among the atoms, and another division would give other shares.", "zero_of_the_shifts": "The blank only adds HfO₂ to HfO₂, which should shift nothing, yet its vacuum step lies 0.26 ± 0.05 V from that of the stack with no layer, for an unknown cause. So the zero of these shifts is unsure by about that much, and those from the blank were mostly more negative than the measured ones. This layer's mean shift is negative from the blank and positive from the stack with no layer, so the calculation doesn't show which way it moves a threshold.", "threshold_shift_of_all_cells_V": {"mean": -0.093, "standard_error": 0.066, "cells": 123, "mean_from_the_stack_with_no_layer": 0.174}, "r2SCAN": {"vacuum_step_hafnia_less_silica_eV": -1.536, "slab_gap_eV": 2.769, "highest_filled_state_shares": {"O": 0.95, "Si": 0.0, "Hf": 0.05, "In": 0.0, "V": 0.0}, "lowest_empty_state_shares": {"O": 0.35, "Si": 0.02, "Hf": 0.02, "In": 0.16, "V": 0.45}, "threshold_shift_V": 0.197, "largest_force_left_eV_per_angstrom": 0.102, "dopants": {"In": {"effective_coordination_number": 4.23, "oxygen_bond_angstrom": 2.102, "share_of_its_oxygens_on_Si": 0.57, "share_of_its_oxygens_on_Hf": 0.29}, "V": {"effective_coordination_number": 3.84, "oxygen_bond_angstrom": 1.708, "share_of_its_oxygens_on_Si": 0.25, "share_of_its_oxygens_on_Hf": 0.38}}, "Si_O_Si_bridges": 39, "oxygens_on_one_Si": 18, "O_O_bonds": 0}, "structure_from_the_learned_potentials": {"cell_angstrom": [10.5, 10.5, 30.0], "elements": "O Si O O O O Si O O O Si O O O Si O O Si O Si O Si O O O Si O Si Si O Si Si O O O O Si O O O O O Si O O O O O Si Si Si Si O O O O O O O O Si O O Si Si Si O O Si O Si O Hf O O O Hf Hf Hf O O O Hf Hf O O O Hf Hf O O Hf O O O O Hf O O Hf Hf Hf O O O O O O Hf O Hf O O O O O Hf O Hf Hf O Hf O Hf O O O O O O Hf O Hf O O O O O Hf Hf O O O O O In In O O O O O O In In O V In O O In O O O O V", "tags": "1010111101100101101110101000101111011100001000010010101001000001011011002222222111221221121211111221122211222111212121212121212122112212121112111111111111111111111111", "positions_angstrom": [[8.494, 6.288, 13.245], [9.276, 6.598, 9.093], [2.165, 10.413, 11.349], [2.996, 5.014, 5.376], [6.612, 2.656, 11.14], [9.162, 8.589, 12.048], [1.437, 5.364, 12.085], [0.054, 0.168, 12.886], [1.563, 6.036, 7.107], [8.92, 6.354, 10.654], [3.613, 9.562, 15.848], [9.256, 2.443, 7.66], [2.486, 1.594, 9.1], [8.212, 10.336, 13.782], [8.118, 1.306, 7.549], [8.383, 0.544, 11.264], [4.62, 5.725, 12.775], [5.619, 5.34, 8.647], [4.432, 0.818, 11.097], [3.163, 0.486, 10.153], [8.526, 5.349, 16.817], [3.418, 9.474, 7.63], [0.591, 1.773, 10.923], [8.483, 7.932, 8.574], [2.05, 8.957, 16.095], [4.455, 5.193, 6.079], [5.246, 6.572, 5.716], [1.819, 4.564, 6.443], [6.896, 0.59, 14.319], [4.248, 5.209, 7.737], [1.222, 0.975, 12.148], [0.04, 3.163, 10.398], [4.434, 4.25, 19.143], [0.43, 4.293, 11.456], [0.328, 7.123, 9.039], [4.341, 7.818, 11.141], [9.075, 10.162, 12.434], [2.053, 1.99, 13.096], [0.644, 3.569, 8.948], [4.739, 2.2, 7.793], [10.146, 8.079, 6.665], [4.772, 8.794, 7.054], [9.414, 6.989, 12.071], [6.522, 4.073, 8.128], [7.016, 1.912, 6.515], [3.622, 9.763, 9.233], [6.17, 6.789, 8.175], [6.89, 2.225, 14.065], [5.922, 2.996, 7.037], [5.887, 7.631, 6.801], [7.778, 1.851, 10.439], [8.675, 8.676, 7.149], [3.393, 0.622, 15.662], [8.685, 10.321, 7.198], [8.952, 2.974, 10.285], [0.257, 4.085, 6.34], [2.465, 3.141, 6.964], [1.755, 7.979, 18.545], [2.119, 8.528, 7.483], [7.323, 1.287, 8.964], [10.026, 3.853, 7.794], [3.101, 0.407, 6.897], [5.366, 3.873, 5.777], [4.217, 6.215, 11.293], [0.922, 7.451, 7.546], [8.265, 4.025, 17.639], [0.476, 6.648, 12.408], [9.201, 5.213, 8.194], [2.555, 3.224, 14.066], [5.168, 5.422, 10.202], [3.167, 1.871, 7.645], [7.318, 8.254, 6.311], [9.703, 2.372, 23.094], [8.348, 9.376, 24.555], [3.098, 5.871, 24.565], [8.348, 5.871, 24.556], [9.716, 5.87, 23.088], [7.047, 4.119, 24.194], [9.716, 9.373, 23.086], [6.626, 0.638, 18.747], [6.946, 2.402, 20.58], [9.406, 9.445, 20.897], [1.801, 7.621, 24.195], [7.053, 7.622, 24.186], [9.375, 5.785, 21.01], [8.29, 0.636, 22.605], [5.898, 2.374, 24.623], [2.763, 0.589, 20.518], [8.183, 7.51, 20.481], [3.04, 4.114, 22.614], [9.323, 0.809, 19.028], [1.794, 0.624, 24.202], [9.375, 9.362, 17.37], [9.424, 3.756, 18.773], [1.798, 5.795, 20.312], [6.898, 5.836, 20.817], [8.817, 7.323, 17.284], [0.646, 2.372, 24.624], [5.569, 4.119, 22.81], [5.218, 9.506, 18.997], [2.836, 4.117, 20.433], [4.464, 5.872, 23.092], [0.32, 4.119, 22.812], [5.908, 5.877, 24.614], [6.908, 9.242, 20.347], [4.212, 2.325, 20.896], [3.052, 7.624, 22.61], [5.568, 0.626, 22.81], [4.452, 2.373, 23.101], [9.479, 2.459, 21.001], [5.432, 2.414, 19.185], [5.014, 2.697, 17.141], [5.909, 9.37, 24.616], [6.971, 4.239, 18.695], [5.579, 7.623, 22.798], [2.059, 3.182, 15.564], [7.047, 0.624, 24.193], [3.048, 6.411, 16.293], [4.463, 9.373, 23.094], [0.34, 2.32, 19.398], [3.09, 2.375, 24.583], [2.78, 7.499, 20.452], [8.291, 4.113, 22.606], [8.236, 4.153, 20.564], [0.657, 5.875, 24.619], [1.637, 9.287, 20.668], [3.097, 9.375, 24.566], [1.347, 0.609, 18.887], [0.32, 0.626, 22.811], [3.039, 0.635, 22.615], [5.566, 5.912, 19.383], [4.422, 7.562, 19.163], [1.795, 4.119, 24.201], [8.34, 2.374, 24.574], [1.636, 2.361, 20.917], [0.331, 7.622, 22.802], [6.082, 5.503, 15.11], [8.303, 7.624, 22.601], [7.92, 0.56, 20.509], [0.117, 9.419, 19.209], [6.713, 0.222, 15.849], [0.656, 9.369, 24.617], [4.225, 5.886, 21.017], [1.971, 3.256, 18.585], [4.574, 9.177, 17.091], [5.988, 3.364, 15.504], [4.661, 9.238, 12.466], [7.15, 7.189, 18.584], [7.824, 7.732, 15.546], [6.24, 7.782, 13.493], [4.199, 9.535, 20.832], [3.958, 8.663, 14.462], [7.948, 2.721, 16.737], [5.23, 2.18, 12.46], [4.169, 6.506, 14.568], [4.222, 3.166, 13.986], [7.192, 6.758, 14.335], [8.16, 0.56, 17.194], [0.253, 6.933, 16.523], [2.067, 4.682, 13.436], [2.976, 2.117, 17.044], [4.054, 0.779, 18.887], [5.62, 0.238, 13.365], [2.641, 5.772, 11.086], [9.682, 7.563, 19.137], [1.798, 7.455, 16.88]]}, "structure_after_r2SCAN": {"cell_angstrom": [10.5, 10.5, 30.0], "elements": "O Si O O O O Si O O O Si O O O Si O O Si O Si O Si O O O Si O Si Si O Si Si O O O O Si O O O O O Si O O O O O Si Si Si Si O O O O O O O O Si O O Si Si Si O O Si O Si O Hf O O O Hf Hf Hf O O O Hf Hf O O O Hf Hf O O Hf O O O O Hf O O Hf Hf Hf O O O O O O Hf O Hf O O O O O Hf O Hf Hf O Hf O Hf O O O O O O Hf O Hf O O O O O Hf Hf O O O O O In In O O O O O O In In O V In O O In O O O O V", "tags": "1010111101100101101110101000101111011100001000010010101001000001011011002222222111221221121211111221122211222111212121212121212122112212121112111111111111111111111111", "positions_angstrom": [[8.518, 6.326, 13.257], [9.276, 6.598, 9.093], [2.072, 10.405, 11.29], [2.996, 5.014, 5.376], [6.538, 2.655, 11.099], [9.17, 8.623, 12.024], [1.409, 5.37, 12.062], [0.019, 0.212, 12.894], [1.563, 6.036, 7.107], [8.913, 6.374, 10.655], [3.574, 9.478, 15.794], [9.256, 2.443, 7.66], [2.486, 1.594, 9.1], [8.182, 10.324, 13.783], [8.118, 1.306, 7.549], [8.353, 0.593, 11.287], [4.591, 5.678, 12.723], [5.619, 5.34, 8.647], [4.364, 0.781, 11.13], [3.123, 0.473, 10.147], [8.474, 5.31, 16.748], [3.418, 9.474, 7.63], [0.517, 1.783, 10.894], [8.483, 7.932, 8.574], [2.017, 8.859, 16.03], [4.455, 5.193, 6.079], [5.246, 6.572, 5.716], [1.819, 4.564, 6.443], [6.852, 0.577, 14.287], [4.248, 5.209, 7.737], [1.175, 0.988, 12.105], [-0.01, 3.188, 10.39], [4.386, 4.173, 19.098], [0.378, 4.308, 11.457], [0.328, 7.123, 9.039], [4.275, 7.794, 11.111], [9.05, 10.188, 12.434], [2.046, 2.011, 13.005], [0.644, 3.569, 8.948], [4.739, 2.2, 7.793], [10.146, 8.079, 6.665], [4.772, 8.794, 7.054], [9.416, 7.022, 12.062], [6.522, 4.073, 8.128], [7.016, 1.912, 6.515], [3.622, 9.763, 9.233], [6.17, 6.789, 8.175], [6.847, 2.211, 14.008], [5.922, 2.996, 7.037], [5.887, 7.631, 6.801], [7.744, 1.877, 10.436], [8.675, 8.676, 7.149], [3.341, 0.538, 15.61], [8.685, 10.321, 7.198], [8.899, 3.023, 10.279], [0.257, 4.085, 6.34], [2.465, 3.141, 6.964], [1.684, 7.88, 18.484], [2.119, 8.528, 7.483], [7.323, 1.287, 8.964], [10.026, 3.853, 7.794], [3.101, 0.407, 6.897], [5.366, 3.873, 5.777], [4.179, 6.19, 11.255], [0.922, 7.451, 7.546], [8.22, 3.987, 17.577], [0.479, 6.676, 12.381], [9.201, 5.213, 8.194], [2.512, 3.215, 14.025], [5.155, 5.41, 10.188], [3.167, 1.871, 7.645], [7.318, 8.254, 6.311], [9.624, 2.292, 23.03], [8.269, 9.296, 24.491], [3.019, 5.792, 24.501], [8.269, 5.792, 24.492], [9.637, 5.791, 23.024], [6.968, 4.04, 24.13], [9.637, 9.294, 23.022], [6.567, 0.557, 18.687], [6.88, 2.338, 20.494], [9.345, 9.382, 20.83], [1.722, 7.542, 24.13], [6.974, 7.543, 24.122], [9.306, 5.708, 20.932], [8.211, 0.556, 22.54], [5.819, 2.294, 24.558], [2.697, 0.512, 20.458], [8.115, 7.437, 20.417], [2.961, 4.035, 22.549], [9.261, 0.749, 18.962], [1.714, 0.544, 24.138], [9.32, 9.31, 17.31], [9.376, 3.692, 18.702], [1.732, 5.714, 20.251], [6.829, 5.772, 20.76], [8.733, 7.287, 17.218], [0.567, 2.292, 24.56], [5.49, 4.04, 22.746], [5.165, 9.423, 18.941], [2.775, 4.043, 20.374], [4.385, 5.793, 23.028], [0.241, 4.04, 22.747], [5.829, 5.798, 24.55], [6.848, 9.175, 20.298], [4.142, 2.24, 20.83], [2.973, 7.545, 22.546], [5.489, 0.546, 22.746], [4.373, 2.294, 23.037], [9.411, 2.385, 20.935], [5.358, 2.329, 19.118], [4.951, 2.654, 17.084], [5.83, 9.291, 24.552], [6.93, 4.207, 18.627], [5.5, 7.544, 22.734], [1.964, 3.108, 15.503], [6.968, 0.545, 24.129], [2.95, 6.305, 16.216], [4.384, 9.294, 23.03], [0.285, 2.251, 19.334], [3.01, 2.295, 24.518], [2.712, 7.416, 20.387], [8.212, 4.034, 22.542], [8.174, 4.083, 20.497], [0.578, 5.796, 24.554], [1.568, 9.203, 20.604], [3.018, 9.296, 24.502], [1.279, 0.531, 18.838], [0.241, 0.547, 22.747], [2.96, 0.556, 22.551], [5.503, 5.84, 19.327], [4.356, 7.488, 19.108], [1.716, 4.04, 24.137], [8.261, 2.294, 24.509], [1.564, 2.29, 20.861], [0.252, 7.543, 22.737], [6.033, 5.487, 15.038], [8.224, 7.545, 22.536], [7.862, 0.496, 20.448], [0.054, 9.337, 19.148], [6.633, 0.232, 15.815], [0.577, 9.29, 24.553], [4.153, 5.81, 20.952], [1.927, 3.174, 18.524], [4.538, 9.086, 17.03], [5.967, 3.336, 15.474], [4.643, 9.195, 12.444], [7.077, 7.148, 18.526], [7.69, 7.736, 15.52], [6.227, 7.742, 13.375], [4.132, 9.461, 20.769], [3.93, 8.592, 14.41], [7.882, 2.683, 16.684], [5.184, 2.167, 12.447], [4.091, 6.419, 14.512], [4.176, 3.154, 13.986], [7.147, 6.744, 14.279], [8.102, 0.517, 17.141], [0.168, 6.898, 16.44], [2.042, 4.694, 13.42], [2.923, 2.049, 16.965], [3.989, 0.696, 18.818], [5.587, 0.21, 13.336], [2.611, 5.728, 11.046], [9.607, 7.493, 19.066], [1.722, 7.368, 16.816]]}, "run_times": ["melt and quench of 2 cells with the learned potential PET-MAD, 64 runs (166 atoms): 2,128 to 5,548 s each on 4 vCPUs (AMD EPYC, Intel Xeon).", "r²SCAN relaxation, 127 runs (166 atoms): 118 to 1,987 s each on 16 vCPUs (AMD EPYC, Intel Xeon).", "HSE06 single point, 4 runs (166 atoms): 522 to 996 s each on 16 vCPUs (AMD EPYC, Intel Xeon)."]}